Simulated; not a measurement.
{"formula": "C14H12N2O3", "space_group": "P-1", "property": "relaxed structure and formation energy", "method": {"name": "r²SCAN+rVV10", "program": "dft", "known_error": "On molecular and organic crystals with hydrogen in our tests, none with a Hubbard U, it put 14 formation energies 0.1 eV per atom below their measured enthalpies, and made volumes 5% too small, on average. Its competing phases and elements may have used any of our builds. Put on one zero, their energies agreed within 0.13 meV per atom in nine of ten, but about one magnetic run in fifty ended in another state."}, "notes": ["The hull is built from a list of measured and predicted phases of these elements, in the same method. Most of those were relaxed by a learned potential and then loosely by DFT, which in a few left the potential's cell as it was.", "The formation energy leaves out zero-point energy, which matters with so much hydrogen, and in our tests those of compounds rich in N–H bonds lay 0.06 to 0.19 eV per atom below their measured enthalpies.", "The cohesive energy is relative to free atoms, and not to free molecules.", "An organic compound can lie far above the hull and still keep, since its bonds change only over high barriers.", "The groups are judged by their atoms' distances, and leave out bonds to metals.", "A label such as C1 counts that element's sites, in the structure's order.", "The formation energy is relative to graphite, H₂ molecules, O₂ molecules and N₂ molecules.", "Our list of phases has no other structure of this formula, so none was compared.", "In a crystal of molecules, the gap in r²SCAN+rVV10 was typically 35 to 45% narrower than by G₀W₀ in our tests."], "structure": {"cell": {"a": 5.703, "b": 7.66, "c": 13.351, "alpha": 90.18, "beta": 100.6, "gamma": 108.01}, "sites": [["C", "2i", -0.0013, 0.2224, 0.4833], ["C", "2i", 0.0162, 0.3255, 0.5802], ["C", "2i", 0.042, 0.4974, 0.7674], ["C", "2i", 0.0466, 0.5962, 0.8646], ["C", "2i", 0.1881, 0.6158, 0.2871], ["C", "2i", 0.2014, 0.7044, 0.3794], ["C", "2i", 0.2296, 0.8564, 0.0512], ["C", "2i", 0.2273, 0.1629, 0.3637], ["C", "2i", 0.2449, 0.4445, 0.6326], ["C", "2i", 0.2591, 0.5274, 0.7271], ["C", "2i", 0.3207, 0.1567, 0.8424], ["C", "2i", 0.3431, 0.7287, 0.0258], ["C", "2i", 0.3572, 0.9841, 0.1321], ["C", "2i", 0.4119, 0.02, 0.8136], ["H", "2i", 0.049, 0.8536, 0.0077], ["H", "2i", 0.0893, 0.0267, 0.3568], ["H", "2i", 0.1875, 0.237, 0.2963], ["H", "2i", 0.1441, 0.1686, 0.801], ["H", "2i", 0.2754, 0.0872, 0.1514], ["H", "2i", 0.3547, 0.6359, 0.2549], ["H", "2i", 0.3457, 0.5161, 0.9321], ["H", "2i", 0.3781, 0.7978, 0.4205], ["H", "2i", 0.3082, 0.9246, 0.7488], ["H", "2i", 0.411, 0.4702, 0.5995], ["H", "2i", 0.4167, 0.1535, 0.3747], ["H", "2i", 0.4387, 0.6146, 0.7694], ["O", "2i", 0.1183, 0.335, 0.1284], ["O", "2i", 0.1928, 0.8909, 0.5619], ["O", "2i", 0.2194, 0.2647, 0.4532], ["N", "2i", 0.2486, 0.6067, 0.9399], ["N", "2i", 0.4394, 0.2813, 0.9202]], "relaxed_in": "r²SCAN+rVV10", "before_relaxation": {"source": "a measured one from the Crystallography Open Database", "space_group": "P-1", "cell": {"a": 5.777, "b": 7.817, "c": 13.529, "alpha": 90.86, "beta": 100.57, "gamma": 106.75}, "sites": [["C", "2i", 0.0104, 0.2299, 0.4848], ["C", "2i", 0.0291, 0.3303, 0.582], ["C", "2i", 0.0516, 0.5018, 0.7676], ["C", "2i", 0.0544, 0.6012, 0.8637], ["C", "2i", 0.172, 0.6095, 0.2863], ["C", "2i", 0.1842, 0.6962, 0.3779], ["C", "2i", 0.2313, 0.8563, 0.0503], ["C", "2i", 0.2321, 0.1626, 0.366], ["C", "2i", 0.2501, 0.4443, 0.6343], ["C", "2i", 0.2636, 0.5275, 0.7274], ["C", "2i", 0.3349, 0.1629, 0.842], ["C", "2i", 0.341, 0.7294, 0.0254], ["C", "2i", 0.3515, 0.9791, 0.1313], ["C", "2i", 0.4259, 0.0287, 0.8136], ["H", "2i", 0.08, 0.8586, 0.0131], ["H", "2i", 0.1223, 0.0433, 0.3627], ["H", "2i", 0.1798, 0.2221, 0.3083], ["H", "2i", 0.1861, 0.1695, 0.8046], ["H", "2i", 0.2828, 0.0665, 0.1486], ["H", "2i", 0.3147, 0.6257, 0.2604], ["H", "2i", 0.3291, 0.5331, 0.933], ["H", "2i", 0.3337, 0.7718, 0.4127], ["H", "2i", 0.3405, 0.9466, 0.7593], ["H", "2i", 0.3911, 0.4652, 0.6068], ["H", "2i", 0.3963, 0.1572, 0.3665], ["H", "2i", 0.4141, 0.6006, 0.7629], ["O", "2i", 0.1075, 0.3289, 0.1297], ["O", "2i", 0.1787, 0.8709, 0.5635], ["O", "2i", 0.2292, 0.2612, 0.4575], ["N", "2i", 0.251, 0.61, 0.9391], ["N", "2i", 0.4466, 0.2846, 0.9201]]}}, "values": {"formation_energy_eV_per_atom": -0.21, "energy_above_hull_meV_per_atom": 198, "cohesive_energy_eV_per_atom": 5.18, "band_gap_eV": 2.97, "gap_is_direct": true, "least_direct_gap_eV": 2.97, "density_g_per_cm3": 1.56, "volume_Å3_per_atom": 8.78, "magnetic_order": "none", "covalent_groups_of_non_metals_per_formula_unit": {"C14H12N2O3": 1}, "dimensions_of_bonding": 0, "is_polar": false, "nearest_neighbours_Å": {"H–N": 1.03, "C–H": 1.08, "C–O": 1.22, "C–N": 1.34, "C–C": 1.38}, "neighbours": {"C1": "2 O at 1.22 and 1.34 Å (124° apart) and 1 C at 1.48 Å", "C2 and C3": "3 C at 1.39 to 1.49 Å", "C4": "1 O at 1.23 Å, 1 N at 1.36 Å and 1 C at 1.49 Å", "C5, C6, C7, C9, C10, C13 and C14": "1 H at 1.08 to 1.09 Å and 2 C at 1.38 to 1.40 Å (C–C–C 118 to 120°)", "C8": "3 H at 1.09 Å and 1 O at 1.44 Å", "C11": "1 H at 1.09 Å, 1 N at 1.34 Å and 1 C at 1.39 Å (N–C–C 124°)", "C12": "2 N at 1.34 and 1.39 Å and 1 C at 1.40 Å", "H1, H2, H3, H4, H5, H6, H8, H9, H10, H11 and H12": "1 C at 1.08 to 1.09 Å", "H7": "1 N at 1.03 Å, facing 1 N at 2.04 Å (N–H···N 163°)", "O1 and O2": "1 C at 1.22 to 1.23 Å", "O3": "2 C at 1.34 and 1.44 Å (117° apart)", "N1": "1 H at 1.03 Å and 2 C at 1.36 and 1.39 Å (C–N–C 128°)", "N2": "2 C at 1.34 Å (118° apart)"}, "lowest_mixture_of_other_formulas": [{"formula": "NH3·H2O", "space_group": "Pbca", "share_of_atoms": 0.452, "formation_energy_eV_per_atom": -0.675}, {"formula": "C", "share_of_atoms": 0.452}, {"formula": "H2O", "space_group": "R-3", "share_of_atoms": 0.097, "formation_energy_eV_per_atom": -1.067, "structure_is_from": "the Materials Project"}], "energy_above_that_mixture_meV_per_atom": 198}, "measured": ["Measured at an unlisted temperature: a = 5.777 Å, b = 7.817 Å, c = 13.529 Å, α = 90.86°, β = 100.57° and γ = 106.75° (Hsiao et al., CrystEngComm, 2012; COD 7214935). The relaxed volume is 5.2% smaller. In the measured cell, the relaxed fractional coordinates put every atom but H within 0.16 Å of its measured place, and every H within 0.28 Å. A measured place of H is often rough, above all where it was found with X-rays, which hardly see H and put it too near the atom that it is bonded to."], "notes_on_the_results": {"notes": ["DFT reaches this structure both by itself and after a learned potential has taken the relaxation's first steps. No distortion of lower symmetry was looked for, except any that an order of spins or orbitals brings, so the crystal may be unstable against one.", "Its volume ends 5% smaller than in the measured structure from which it began. The calculation leaves out thermal and zero-point expansion.", "The strongest bonds, judged by their lengths, form separate C₁₄H₁₂O₃N₂ groups, and the shortest contact between those is H–N at 2.04 Å. Between atoms other than H it is N–N at 3.04 Å.", "No moments survive from a start with parallel spins.", "The band gap is direct, at the zone-boundary point k = (0.5, −0.5, 0). The conduction bands are as low at a point near k = (0.55, −0.33, 0.01), to within 0.01 eV. Here k is in the reciprocal axes of the conventional cell."]}, "run_times": {"relaxation_and_ground_state": ["The learned potential PET-MAD, first guess at the structure, which DFT may not use (62 atoms): 68 s on 4 vCPUs (AMD EPYC).", "r²SCAN+rVV10 single point, 2 runs (62 atoms, spin-polarised): 25 s (24 k-points) and 26 s (18 k-points) on 16 vCPUs (Intel Xeon).", "r²SCAN+rVV10 relaxation, 4 runs (62 atoms): from 20 s (24 k-points, 2 steps) to 52 s (96 k-points, 2 steps) on 16 vCPUs (Intel Xeon), summing to 2.3 min.", "r²SCAN+rVV10 single point with band energies, 3 runs (62 atoms, 24 k-points): from 14 s (bands at 30 k-points) to 41 s (bands at 82 k-points) on 16 vCPUs, summing to 85 s.", "Together these used 77 vCPU-minutes."]}}